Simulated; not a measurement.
{"formula": "PrB6", "space_group": "Pm-3m", "property": "relaxed structure and ground state", "method": {"name": "r²SCAN", "program": "our DFT code", "in_general": "The crystal is relaxed with density functional theory in our DFT code, a plane-wave PAW code, using r²SCAN, a meta-GGA functional, with spin. DFT starts from a learned potential's guess (PET-MAD or PET-OMat) where that lies near the starting structure, and from the starting structure too where the guess goes far. A few collinear magnetic orders are tried wherever a moment survives, and the relaxation keeps the starting symmetry unless such an order lowers it. All this is at 0 K, for perfectly ordered crystals, without zero-point energy, spin–orbit coupling, a Hubbard U or long-range dispersion forces.", "caveats": ["Holding 4f in the core leaves false steps in formation energy. Beyond La's own error against measurement, our sesquioxides in plain r²SCAN are bound too weakly by 0.4 eV for each Pr, 0.25 for Nd and 0.1 for Sm, and too strongly by up to 0.1 for Tb to Er and 0.2 for Tm.", "The steps are smaller in alloys. The energy above competing phases mostly cancels these steps. A frozen 4f shell overstates the lanthanides' contraction. In our r²SCAN tests against measured cells, insulators' volumes were typically 2% too large with Pr or Nd and 1 to 2% too small with Dy to Tm, against 0.5% too large with Y, La or Lu.", "Our PAW files hold the 4f electrons of Pr in the core, as those of a trivalent ion, so its 4f moments and levels are left out unless a method treats that shell by name."]}, "notes": ["Pr is calculated as trivalent, with its 4f electrons held in the core, so their moment and levels are left out. Its PAW file is pslibrary's, regenerated by Quantum ESPRESSO 7.5's atomic code with an added f projector that was set by agreement with VASP.", "Holding 4f in the core leaves false steps in formation energy. Beyond La's own error against measurement, our sesquioxides in plain r²SCAN are bound too weakly by 0.4 eV for each Pr, 0.25 for Nd and 0.1 for Sm, and too strongly by up to 0.1 for Tb to Er and 0.2 for Tm. Gd's and Lu's, with 4f in the valence, are 0.15 and 0.2 too weak on that scale. The steps are smaller in alloys. The energy above competing phases mostly cancels these steps. A frozen 4f shell overstates the lanthanides' contraction. In our r²SCAN tests against measured cells, insulators' volumes were typically 2% too large with Pr or Nd and 1 to 2% too small with Dy to Tm, against 0.5% too large with Y, La or Lu."], "structure": {"cell": {"a": 4.141}, "sites": [["Pr", "1a", 0, 0, 0], ["B", "6f", 0.2001, 0.5, 0.5]], "relaxed_in": "r²SCAN", "starting_structure": "a measured one from the Crystallography Open Database", "before_relaxation": {"space_group": "Pm-3m", "cell": {"a": 4.121}, "sites": [["Pr", "1a", 0, 0, 0], ["B", "6f", 0.207, 0.5, 0.5]]}}, "values": {"volume_Å3_per_atom": 10.14, "density_g_per_cm3": 4.81, "formation_energy_eV_per_atom": -0.549, "band_gap_eV": 0.0, "magnetic_order_without_4f_moments": "none"}, "measured": ["Measured at an unlisted temperature: a = 4.121 Å (Wyckoff, The Structure of Crystals, supplement to the second edition, 1935; COD 5910067). Cells that old were often given in kX units, and so may be 0.2% too short. The relaxed volume is 1.5% larger. In the measured cell, the relaxed fractional coordinates put every atom within 0.03 Å of its measured place."], "notes_on_the_results": {"notes": ["Relaxed PrB₆: space group Pm-3m, 7 atoms in the primitive cell, 10.14 Å³ per atom, 4.81 g/cm³", "Neighbours: Pr has 24 B at 3.04 Å. B has 5 B (1 at 1.66 and 4 at 1.76 Å) and 4 Pr at 3.04 Å.", "Formation energy: −0.549 eV per atom, from double hcp Pr (space group P6_3/mmc) and α-rhombohedral B (space group R-3m).", "Magnetism: no moments survive from a start with parallel spins. Pr's 4f moment is left out, since its 4f electrons are held in the core.", "Band gap (r²SCAN): none, so it is a metal. The density of states at the Fermi level, averaged over about 0.1 eV, is 0.10 per eV per atom."]}, "run_times": {"this_calculation": ["Our DFT code, r²SCAN single point, 4 runs (7 atoms): from 4 s (1,372 k-points) to 6 s (500 k-points, spin-polarised, light settings) on 4 vCPUs (AMD EPYC), summing to 19 s.", "Our DFT code, r²SCAN relaxation (7 atoms, 9×9×9 k-mesh, 6 steps): 8 s on 4 vCPUs (AMD EPYC).", "Our DFT code, r²SCAN single point with band energies (7 atoms, 686 k-points, bands at 118 k-points): 5 s on 4 vCPUs (AMD EPYC).", "Together these used 2.1 vCPU-minutes."]}}